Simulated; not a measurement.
{"conductor": "Ir (fcc)", "grain_boundary": "asymmetric 44.4° boundary (1 -11 5)/(-1 -1 1) (Σ21)", "series": ["Asymmetric high-angle grain boundaries in Ir (fcc)", "The asymmetric 44.4° boundary (1 -11 5)/(-1 -1 1) (Σ21) in cubic conductors"], "method_of_the_energies": "Plane-wave PAW DFT in our DFT code, at 0 K, without vibrations or spin–orbit coupling. The periodic cell has 202 atoms, and two boundaries about 16 Å apart, which an inversion makes alike. r²SCAN relaxed its atoms (to 0.015 eV/Å, on a coarser mesh, and without the program's test for saddles) and its third vector. The energies are single points on a mesh of 22 k-points in the whole zone, in a single layer along the normal, with a Gaussian smearing of 0.15 eV extrapolated to none, and with the search for lower electronic states on. Those in PBEsol and RPBE are on r²SCAN's structures, scaled evenly to each method's own bulk volume. The plane waves fade out smoothly around 570 eV in r²SCAN, 450 eV in PBEsol and 450 eV in RPBE. The boundary's energy is the excess over the perfect crystal, on the same k-points in the plane, so that much of their error cancels.", "method_of_the_resistance": "Landauer transmission at zero bias between two semi-infinite perfect crystals, from plane-wave PAW DFT in our DFT code, in r²SCAN, PBEsol, LAK (the meta-GGA of Lebeda, Aschebrock and Kümmel) and PBEsol+SOC (with spin–orbit coupling), all on one structure. The junction's potential comes from a slab of 294 atoms, with about 15 Å or more of each crystal, k-points that span 38 Å or more, a Gaussian smearing of 0.1 eV and no search for lower electronic states. Each crystal's potential comes from a bulk run of its own. The plane waves fade out smoothly around 570 eV in r²SCAN, 330 eV in PBEsol, 570 eV in LAK and 330 eV in PBEsol+SOC. The conductance per area, G, is averaged over the electrons' energies at 300 K, with the atoms at rest, and is summed over 52 inequivalent k-points in r²SCAN, on a fixed mesh of 10×10. With G₁ and G₂ the perfect crystals' ballistic conductances, the specific resistance is 1/G − (1/G₁ + 1/G₂)/2, a formula that takes the arriving electrons' directions to be randomised. 1 fΩ m² is 10⁻¹⁵ Ω m². The junction is one boundary of the periodic cell, cut midway to the next on each side, and not relaxed again. The program's second, refined self-consistent run was left out.", "structure_found_by": "Learned potentials only proposed the structures. 2 independent searches, and one more from their best, made 2,552 trials on the learned NEP89 and PET-MAD-XS, many with annealing, that varied the grains' slide and the boundary's number of atoms. The learned PET-MAD ranked the best. r²SCAN relaxed 5 candidates, and this is the lowest that ended soundly, as the relaxation's mesh ranked them. No larger repeat was tried, and the search kept the boundary to a layer about 10 Å thick.", "tests": "These tests began from our usual meshes, which have a single layer of k-points along the normal. We tested one randomly drawn high-angle boundary in each of nine conductors, in r²SCAN. Grains about 1.7 times as thick changed the energy by at most 3%. Outside MoSi2, they changed the resistance by 4% in Cu and by under 2% in the rest. In six, 18 Å of each crystal in place of 11, and a finer sum over k-points, each changed the resistance by under 1%. MoSi2's changed by 7% with a longer slab and by 2% with a finer sum. Searches twice as long, from other seeds, changed the energy by at most 1.9% for eight boundaries in elemental metals and eight in compounds, but two of their resistances by 5 and 9%. For one boundary each in CoAl, RhAl, IrAl, NiSi and NiSi2, 22 Å of each crystal in place of 15 changed the resistance by at most 0.4%, though a crystal's potential had strayed by up to 0.5 eV. On 15 ordered grain boundaries in 11 conductors, 25 Å of each crystal in the slab changed the resistance by at most 0.5%. As a second code, SIESTA with TBtrans repeated 21 of our smaller general boundaries and faults in PBEsol, on the same structures and by the same formula. Of those, 9 had guests, and all were drawn at random. Our DFT code's whole resistance differed from SIESTA's by a median 0.9%, and by at most 19%.", "lab_check": "This method missed its lab check. As a share of what measured polycrystals show for each boundary crossed, which is itself uncertain by up to twofold, the median resistance of three to five clean general boundaries was about 110% in Al, 30% in Cu and 30% in Ni. Against less certain measurements it was about 110% in Ag, 50% in Au and 90% in Mo. In Zn the search gave too few boundaries to compare. Earlier studies by this method missed too, as real boundaries in bulk metals resisted more than the calculated ones. These energies haven't been compared with measurements.", "geometry": {"chosen": "At random, from the boundaries with unlike planes on the two sides that fit a small periodic cell, are turned by over 15° and lie over 10° from a symmetric one, leaving out those near Σ3 to Σ11. It stands for a general boundary, but isn't a draw from a real film's.", "lower grain": {"plane": "(1 -11 5)", "along_x": "[-1 -1 -2]"}, "upper grain": {"plane": "(-1 -1 1)", "along_x": "[-1 -1 -2]"}, "disorientation_deg": 44.4, "that_smallest_equivalent_rotation's_axis_from_the_boundary's_normal_deg": 90, "sigma": 21, "largest_strain_of_either_grain_in_the_plane_percent": 0.0, "r²SCAN_lattice_constants_A": [3.845, 3.845, 3.845]}, "energy_J_m2": {"r²SCAN": 1.76, "PBEsol": 1.91, "RPBE": 1.61}, "resistance": {"r²SCAN": {"specific_resistance_fOhm_m2": 0.632, "conductance_per_fOhm_m2": 0.8757, "perfect_crystal's_ballistic_conductance_per_fOhm_m2": {"lower grain": 2.05, "upper grain": 1.88}, "percent_of_channels_reflected": {"lower grain": 57.2, "upper grain": 53.5}, "percent_that_must_reflect_for_want_of_a_channel_at_the_same_wavevector_of_this_cell": {"lower grain": 8.0, "upper grain": 1.0}, "change_in_the_resistance_on_every_other_k_point_percent": 0.2}, "PBEsol": {"specific_resistance_fOhm_m2": 0.612, "conductance_per_fOhm_m2": 0.8961, "perfect_crystal's_ballistic_conductance_per_fOhm_m2": {"lower grain": 2.07, "upper grain": 1.91}, "percent_of_channels_reflected": {"lower grain": 56.7, "upper grain": 53.1}, "percent_that_must_reflect_for_want_of_a_channel_at_the_same_wavevector_of_this_cell": {"lower grain": 8.0, "upper grain": 0.0}, "change_in_the_resistance_on_every_other_k_point_percent": 0.3}, "LAK": {"specific_resistance_fOhm_m2": 0.669, "conductance_per_fOhm_m2": 0.8427, "perfect_crystal's_ballistic_conductance_per_fOhm_m2": {"lower grain": 2.02, "upper grain": 1.85}, "percent_of_channels_reflected": {"lower grain": 58.2, "upper grain": 54.6}, "percent_that_must_reflect_for_want_of_a_channel_at_the_same_wavevector_of_this_cell": {"lower grain": 8.0, "upper grain": 1.0}, "change_in_the_resistance_on_every_other_k_point_percent": -0.2}, "PBEsol+SOC": {"specific_resistance_fOhm_m2": 0.646, "conductance_per_fOhm_m2": 0.8499, "perfect_crystal's_ballistic_conductance_per_fOhm_m2": {"lower grain": 1.96, "upper grain": 1.82}, "percent_of_channels_reflected": {"lower grain": 56.6, "upper grain": 53.2}, "percent_that_must_reflect_for_want_of_a_channel_at_the_same_wavevector_of_this_cell": {"lower grain": 8.0, "upper grain": 1.0}, "change_in_the_resistance_on_every_other_k_point_percent": -0.1}}, "its_range_across_methods_as_percent_of_their_mean": 8.8, "resistivity_that_one_such_boundary_across_a_line_every_10_nm_would_add_uOhm_cm": {"r²SCAN": 6.32, "PBEsol": 6.12, "LAK": 6.69, "PBEsol+SOC": 6.46}, "resistance_over_that_of_a_wall_that_scatters_every_electron_at_random": {"r²SCAN": 1.2, "PBEsol": 1.2, "LAK": 1.3, "PBEsol+SOC": 1.2}, "copper_by_the_same_methods": {"of": "the same boundary", "specific_resistance_fOhm_m2": {"r²SCAN": 0.205, "PBEsol": 0.205, "LAK": 0.212}, "this_one's_over_that": {"r²SCAN": 3.1, "PBEsol": 3.0, "LAK": 3.2}}, "another_form_of_this_boundary": {"about": "In r²SCAN, the next form, as the relaxation's mesh ranked them.", "energy_J_m2": 1.77, "specific_resistance_fOhm_m2": 0.635}, "the_boundary": {"about": "In r²SCAN, against the perfect crystal with as many atoms. An atom is disturbed if its dozen or so nearest neighbours lie, as a root mean square, over 0.27 Å from their places on either side.", "repeat's_area_A2": 89.6, "excess_volume_A3_per_A2": 0.34, "disturbed_atoms_per_nm2": 33.5, "thickness_of_their_layer_A": 3.9, "change_in_pairs_within_3.28_A_per_nm2": {"Ir–Ir": -22.3}, "shortest_distances_A": {"Ir–Ir": {"here": 2.46, "in_the_bulk": 2.72}}, "roomiest_hole's_distance_to_its_atoms_A": {"here": 2.21, "in_the_bulk": 1.92}}, "structure": {"repeat_in_the_plane_A": [[9.4182, 0.0, 0.0], [2.3546, 9.5158, 0.0]], "lower_crystal": {"fills_the_heights_below_A": -0.159, "vectors_A": [[-4.7091, 0.0, 0.0], [2.3545, -9.5158, 0.0], [-1.5697, 3.4956, 0.3171]], "atoms_A": [["Ir", 4.709, 9.516, 0.0]]}, "atoms_between_A": [["Ir", 2.355, 0.0, 0.0], ["Ir", 7.064, 0.0, 0.0], ["Ir", 10.202, 3.492, 0.329], ["Ir", 5.493, 3.492, 0.329], ["Ir", 8.64, 6.988, 0.626], ["Ir", 3.931, 6.988, 0.626], ["Ir", 9.418, 0.97, 0.956], ["Ir", 4.708, 0.97, 0.956], ["Ir", 7.853, 4.472, 1.262], ["Ir", 3.144, 4.472, 1.262], ["Ir", 6.283, 7.964, 1.564], ["Ir", 10.992, 7.964, 1.564], ["Ir", 2.349, 1.943, 1.916], ["Ir", 7.058, 1.943, 1.916], ["Ir", 5.494, 5.446, 2.22], ["Ir", 10.203, 5.446, 2.22], ["Ir", 3.919, 8.93, 2.545], ["Ir", 8.628, 8.93, 2.545], ["Ir", 9.412, 2.903, 2.872], ["Ir", 4.703, 2.903, 2.872], ["Ir", 3.14, 6.41, 3.169], ["Ir", 7.849, 6.41, 3.169], ["Ir", 3.927, 0.376, 3.481], ["Ir", 8.636, 0.376, 3.481], ["Ir", 2.364, 3.895, 3.79], ["Ir", 7.073, 3.895, 3.79], ["Ir", 5.502, 7.411, 4.109], ["Ir", 10.211, 7.411, 4.109], ["Ir", 1.574, 1.354, 4.447], ["Ir", 6.283, 1.354, 4.447], ["Ir", 4.725, 4.846, 4.728], ["Ir", 9.435, 4.846, 4.728], ["Ir", 3.147, 8.353, 5.091], ["Ir", 7.856, 8.353, 5.091], ["Ir", 8.627, 2.288, 5.397], ["Ir", 3.918, 2.288, 5.397], ["Ir", 2.356, 5.836, 5.693], ["Ir", 7.065, 5.836, 5.693], ["Ir", 10.199, 9.335, 6.068], ["Ir", 5.49, 9.335, 6.068], ["Ir", 6.285, 3.281, 6.317], ["Ir", 1.576, 3.281, 6.317], ["Ir", 4.723, 6.813, 6.612], ["Ir", 9.432, 6.813, 6.612], ["Ir", 0.786, 0.791, 7.035], ["Ir", 5.495, 0.791, 7.035], ["Ir", 3.934, 4.235, 7.207], ["Ir", 8.643, 4.235, 7.207], ["Ir", 7.059, 7.844, 7.666], ["Ir", 2.35, 7.844, 7.666], ["Ir", 7.825, 1.735, 8.031], ["Ir", 3.116, 1.735, 8.031], ["Ir", 6.224, 5.246, 8.196], ["Ir", 1.514, 5.246, 8.196], ["Ir", 4.73, 8.686, 8.605], ["Ir", 9.439, 8.686, 8.605], ["Ir", 0.748, 2.799, 8.742], ["Ir", 5.457, 2.799, 8.742], ["Ir", 8.533, 6.118, 8.904], ["Ir", 3.824, 6.118, 8.904], ["Ir", 6.795, 8.605, 10.671], ["Ir", 11.504, 8.605, 10.671], ["Ir", 6.768, 5.869, 10.798], ["Ir", 2.059, 5.869, 10.798], ["Ir", 9.116, 1.778, 10.799], ["Ir", 4.407, 1.778, 10.799], ["Ir", 9.194, 4.44, 10.801], ["Ir", 4.485, 4.44, 10.801], ["Ir", 2.088, 0.461, 10.809], ["Ir", 6.797, 0.461, 10.809], ["Ir", 6.812, 3.148, 10.87], ["Ir", 2.103, 3.148, 10.87], ["Ir", 9.21, 7.345, 10.928], ["Ir", 4.501, 7.345, 10.927], ["Ir", 6.031, 4.518, 13.02], ["Ir", 1.322, 4.518, 13.02], ["Ir", 3.667, 0.426, 13.02], ["Ir", 8.376, 0.426, 13.021], ["Ir", 6.046, 7.238, 13.022], ["Ir", 10.755, 7.238, 13.022], ["Ir", 3.675, 3.16, 13.028], ["Ir", 8.384, 3.16, 13.028], ["Ir", 8.37, 8.628, 13.031], ["Ir", 3.661, 8.628, 13.031], ["Ir", 8.375, 5.887, 13.035], ["Ir", 3.666, 5.887, 13.035], ["Ir", 6.009, 1.802, 13.042], ["Ir", 1.3, 1.802, 13.042], ["Ir", 5.253, 5.891, 15.232], ["Ir", 9.963, 5.891, 15.232], ["Ir", 7.592, 4.515, 15.232], ["Ir", 2.883, 4.515, 15.232], ["Ir", 7.598, 1.802, 15.233], ["Ir", 2.889, 1.803, 15.233], ["Ir", 0.525, 0.456, 15.234], ["Ir", 5.235, 0.456, 15.234], ["Ir", 7.601, 7.248, 15.25], ["Ir", 2.892, 7.248, 15.25], ["Ir", 5.23, 8.602, 15.252], ["Ir", 9.939, 8.602, 15.252], ["Ir", 5.243, 3.175, 15.27], ["Ir", 9.952, 3.175, 15.27]], "upper_crystal": {"fills_the_heights_above_A": 16.356, "vectors_A": [[-2.3545, 1.3594, 0.0], [-2.3546, -1.3594, 0.0], [1.5697, 0.0, 2.2199]], "atoms_A": [["Ir", 5.24, 3.168, 15.246]]}}, "run_times": ["r²SCAN relaxation of the bulk, in our DFT code (1 atoms): 6 s on 16 vCPUs (AMD EPYC).", "search for the boundary's low forms, on the learned potentials NEP89, PET-MAD-XS and PET-MAD, 3 runs: 1,897 to 1,978 s each on 32 vCPUs (Intel Xeon).", "r²SCAN relaxation of a form of the boundary, in our DFT code, 5 runs (202 to 204 atoms): 19 to 37 s each on one H100.", "r²SCAN single points of the grains' perfect crystals, in our DFT code, 2 runs (1 atoms): 10 to 19 s each on one H100.", "r²SCAN single point of the bicrystal, in our DFT code, 2 runs (202 atoms): 172 to 173 s each on one H100.", "PBEsol relaxation of the bulk, in our DFT code (1 atoms): 6 s on 16 vCPUs (AMD EPYC).", "PBEsol single point of the bicrystal, in our DFT code (202 atoms): 70 s on one H100.", "PBEsol single points of the grains' perfect crystals, in our DFT code (1 atoms): 13 s on one H100.", "RPBE relaxation of the bulk, in our DFT code (1 atoms): 9 s on 16 vCPUs (AMD EPYC).", "RPBE single point of the bicrystal, in our DFT code (202 atoms): 41 s on one H100.", "RPBE single points of the grains' perfect crystals, in our DFT code (1 atoms): 30 s on one H100.", "r²SCAN transmission in our DFT code, 2 runs (294 atoms): 222 to 223 s each on one H100.", "PBEsol transmission in our DFT code (294 atoms): 173 s on one H100.", "LAK transmission in our DFT code (294 atoms): 217 s on one H100.", "PBEsol+SOC transmission in our DFT code (294 atoms): 971 s on one H100."]}